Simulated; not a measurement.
{"formula": "BiInGeO5", "space_group": "C2/c", "property": "effective masses", "method": {"name": "r²SCAN without spin–orbit coupling or phonons, as the bare bands' conductivity masses, averaged over each edge's carriers at 300 K", "program": "The DFT code and BoltzTraP2 26.3.1", "known_error": "Without spin–orbit coupling, masses in compounds of Tl, Pb, Bi, Po or At can be far off, and in our tests on two lead chalcogenides were about four times the measured ones or more."}, "notes": ["A carrier's mass is the harmonic mean over directions.", "The distance to the next band is the least at one k-point, among the states within 0.1 eV of the edge.", "Spin–orbit coupling on its heavy atoms can change the masses markedly.", "Coordinates of k are in the reciprocal axes of the conventional cell.", "The remaining notes are on the crystal's structure and ground state.", "With spin–orbit coupling a gap in r²SCAN is usually too narrow, so it needn't be nearer the real one than the gap without."], "structure": {"cell": {"a": 6.829, "b": 9.522, "c": 7.223, "beta": 112.88}, "sites": [["Bi", "4e", 0, 0.3184, 0.25], ["In", "4a", 0, 0, 0], ["Ge", "4e", 0, 0.6741, 0.25], ["O", "4e", 0, 0.0971, 0.25], ["O", "8f", 0.1184, 0.2183, 0.6192], ["O", "8f", 0.177, 0.4317, 0.9387]], "relaxed_in": "r²SCAN", "starting_structure": "a calculated one from the Alexandria database"}, "values": {"electron_mass_mₑ": 1.1, "electron_masses_by_direction_mₑ": {"at 4° from [101]": 0.57, "at 8° from [10−1]": 1.8, "along b": 2.8}, "electron_density_of_states_mass_mₑ": 2.6, "effective_density_of_conduction_states_at_300_K_per_cm3": 1e+20, "conduction_bottom_at": "near k = (0.21, 0.02, −0.21)", "distance_to_the_next_conduction_band_eV": 1.05, "hole_mass_mₑ": 2.7, "hole_masses_by_direction_mₑ": {"at 3° from the normal to the bc plane": 1.9, "along b": 3.5, "at 3° from c": 3.5}, "hole_density_of_states_mass_mₑ": 7.1, "effective_density_of_valence_states_at_300_K_per_cm3": 4.7e+20, "valence_top_at": "near k = (0.21, 0.02, −0.21)", "distance_to_the_next_valence_band_eV": 0.0}, "ground_state": {"method": "r²SCAN", "program": "dft", "energy_above_hull_meV_per_atom": 50, "magnetic_order": "none"}, "notes_on_the_results": {"notes": ["The remaining notes are on the crystal's structure and ground state.", "Without spin–orbit coupling, a wide gap in r²SCAN of an oxide of Bi is typically within about 10% of the measured edge of absorption."]}, "run_times": {"this_property": ["r²SCAN single point with band energies, 5 runs (16 atoms, 45 k-points): from 10 s (bands at 88 k-points) to 24 s (bands at 320 k-points) on 16 vCPUs (AMD EPYC), summing to 94 s.", "r²SCAN single point with band energies (16 atoms, 45 k-points, bands at 2 k-points): 9 s on 4 vCPUs (AMD EPYC).", "BoltzTraP2, band interpolation and Boltzmann transport (16 atoms, 6 bands, 594 irreducible k-points): 7 s on 4 vCPUs (Intel Xeon).", "Together these used 26 vCPU-minutes."]}}